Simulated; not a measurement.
{"formula": "Ca2ScOsO6", "space_group": "P2_1/c", "property": "effective masses", "method": {"name": "r²SCAN without spin–orbit coupling or phonons, as the bare bands' conductivity masses, averaged over each edge's carriers at 300 K", "program": "The DFT code and BoltzTraP2 26.3.1", "known_error": "We have no test on magnets or on bands as narrow as its holes', whose masses depend strongly on the functional, and whose real carriers often hop as small polarons."}, "notes": ["A carrier's mass is the harmonic mean over directions.", "The distance to the next band is the least at one k-point, among the states within 0.1 eV of the edge.", "Spin–orbit coupling on its heavy atoms can change the masses markedly.", "The moments are held in their order, which a real crystal may have lost at 300 K. Another order, even of nearly the same energy, can halve or double a heavy mass.", "Values are capped at 50 mₑ. A heavier mass is only rough, and the interpolation's noise can make it far too light.", "Coordinates of k are in the reciprocal axes of the conventional cell.", "The remaining notes are on the crystal's structure and ground state.", "With spin–orbit coupling a gap in r²SCAN is usually too narrow, so it needn't be nearer the real one than the gap without.", "The magnetic orders were compared without spin–orbit coupling, which is strong on Os, and can change which is lowest.", "r²SCAN can choose the wrong magnetic order, or give one to a crystal that really has none."], "caution": "Some of these results are doubtful; see the notes after them.", "values": {"electron_mass_mₑ": 0.99, "electron_masses_by_direction_mₑ": {"along b": 0.56, "along a": 0.81, "normal to the ab plane": "over 50"}, "electron_density_of_states_mass_mₑ": 2.2, "effective_density_of_conduction_states_at_300_K_per_cm3": 8e+19, "conduction_bottom_at": "zone-boundary point k = (0, 0, 0.5)", "distance_to_the_next_conduction_band_of_its_spin_eV": 0.36, "hole_mass_mₑ": 3.1, "hole_masses_by_direction_mₑ": {"along b": 2.0, "at 3° from a": 2.3, "at 3° from the normal to the ab plane": 20}, "hole_density_of_states_mass_mₑ": 3.4, "effective_density_of_valence_states_at_300_K_per_cm3": 1.6e+20, "valence_top_at": "zone-boundary point k = (0.5, 0.5, 0)", "distance_to_the_next_valence_band_of_its_spin_eV": 0.2}, "structure": {"cell": {"a": 5.449, "b": 5.615, "c": 9.495, "beta": 124.85}, "sites": [["Ca", "4e", 0.2627, 0.0529, 0.7497], ["Sc", "2a", 0, 0, 0], ["Os", "2d", 0.5, 0, 0.5], ["O", "4e", 0.1652, 0.0299, 0.2581], ["O", "4e", 0.2573, 0.6963, 0.0476], ["O", "4e", 0.3579, 0.2118, 0.0501]], "relaxed_in": "r²SCAN", "starting_structure": "a calculated one from the Materials Project"}, "ground_state": {"method": "r²SCAN", "program": "dft", "energy_above_hull_meV_per_atom": 0, "magnetic_order": "antiferromagnetic"}, "notes_on_the_results": {"notes": ["Electrons, whose edge lies at the zone-boundary point k = (0, 0, 0.5): 0.56 mₑ along b, 0.81 along a and 590 normal to the ab plane, with a harmonic mean of 0.99. Their density-of-states mass, with all bands and valleys, is 2.16 mₑ. At the edge's own wavevector, the next band of its spin lies 0.55 eV higher. Among the states within 0.1 eV of the edge, that vertical distance falls to about 0.36 eV.", "The gap of these bands, 0.89 eV, is well under HSE06's, 2.11, so their edges may be other states than the real ones, or have other shapes.", "The remaining notes are on the crystal's structure and ground state.", "Without a U, the gap in r²SCAN of a compound with moments on an open d shell can be several times too narrow."]}, "run_times": {"this_property": ["r²SCAN single point with band energies, 5 runs (20 atoms, 168 k-points, spin-polarised): from 39 s (bands at 320 k-points) to 58 s (bands at 299 k-points) on 16 vCPUs (AMD EPYC), summing to 3.9 min.", "BoltzTraP2, band interpolation and Boltzmann transport (20 atoms, 10 bands, 633 irreducible k-points): 11 s on 4 vCPUs (AMD EPYC).", "Together these used 63 vCPU-minutes."]}}